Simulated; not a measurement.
{"formula": "Rb4MgPu3O12", "space_group": "Im-3m", "property": "effective masses", "method": {"name": "r²SCAN without spin–orbit coupling or phonons, as the bare bands' conductivity masses, averaged over each edge's carriers at 300 K", "program": "The DFT code and BoltzTraP2 26.3.1", "known_error": "We have no test on magnets or on bands as narrow as its electrons', whose masses depend strongly on the functional, and whose real carriers often hop as small polarons."}, "notes": ["The distance to the next band is the least at one k-point, among the states within 0.1 eV of the edge.", "A density-of-states mass is that of one band with both spins which would hold as many carriers.", "The moments are held in their order, which a real crystal may have lost at 300 K. Another order, even of nearly the same energy, can halve or double a heavy mass.", "The calculated cell is nearly 4 copies of a smaller one. That folds the bands, so the next band can be the same one, brought from another wavevector.", "In reality an actinide's 5f bands are much changed by spin–orbit coupling and by correlation, which are left out, so the figures for any edge that is made of them are only a rough guide.", "The remaining notes are on the crystal's structure and ground state.", "A partly filled 5f shell has several states in r²SCAN, and a calculation can end in one that is up to 0.1 eV per atom above the lowest, with another gap and another ranking of the magnetic orders.", "r²SCAN puts the filled 5f levels of plutonium too high and the empty ones too low, so the real gap may be much wider than r²SCAN's, as it was by 1.5 to 2 eV in our tests of three dioxides.", "The ground state's two gaps alone don't show whether spin–orbit coupling has inverted the bands.", "With spin–orbit coupling a gap in r²SCAN is usually too narrow, unless the bands are inverted, so it needn't be nearer the real one than the gap without.", "r²SCAN can choose the wrong magnetic order, or give one to a crystal that really has none."], "caution": "Some of these results are doubtful; see the notes after them.", "structure": {"cell": {"a": 8.474}, "sites": [["Rb", "8c", 0.25, 0.25, 0.25], ["Mg", "2a", 0, 0, 0], ["Pu", "6b", 0, 0.5, 0.5], ["O", "12d", 0.25, 0, 0.5], ["O", "12e", 0.2696, 0, 0]], "relaxed_in": "r²SCAN", "starting_structure": "a calculated one from the Alexandria database"}, "values": {"electron_mass_mₑ": 3.4, "electron_density_of_states_mass_mₑ": 8.5, "effective_density_of_conduction_states_at_300_K_per_cm3": 6.2e+20, "distance_to_the_next_conduction_band_of_its_spin_eV": 0.0, "distance_to_the_conduction_bottom_of_the_other_spin_eV": 1.12, "hole_mass_mₑ": 1.3, "hole_density_of_states_mass_mₑ": 1.2, "effective_density_of_valence_states_at_300_K_per_cm3": 3.2e+19, "distance_to_the_next_valence_band_of_its_spin_eV": 0.28, "distance_to_the_valence_top_of_the_other_spin_eV": 1.38}, "ground_state": {"method": "r²SCAN", "program": "dft", "energy_above_hull_meV_per_atom": 56, "magnetic_order": "ferromagnetic"}, "notes_on_the_results": {"notes": ["Spin–orbit coupling, which is left out, takes much of r²SCAN's gap, so the real masses may be far from these, and even several times lighter.", "Three bands of one spin meet at the conduction bottom, to within 5 meV.", "The gap of these bands, 0.36 eV, is well under HSE06's, 2.03, so their edges may be other states than the real ones, or have other shapes.", "The remaining notes are on the crystal's structure and ground state.", "The ground state's moments on plutonium are the spins alone, without the orbital moments that spin–orbit coupling brings. The real moments on plutonium, and their order, may be quite different, or they may vanish."]}, "run_times": {"this_property": ["r²SCAN single point with band energies, 6 runs (20 atoms, 256 k-points, spin-polarised): from 21 s (bands at 96 k-points) to 2.5 min (bands at 320 k-points) on 16 vCPUs, summing to 6.8 min.", "BoltzTraP2, band interpolation and Boltzmann transport (20 atoms, 9 bands, 316 irreducible k-points): 15 s on 4 vCPUs (AMD EPYC).", "Together these used 1.8 vCPU-hours."]}}